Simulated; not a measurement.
{"formula": "C13H9ClOS", "space_group": "P2_1", "property": "refractive index and optical absorption", "method": {"name": "r²SCAN+rVV10 by independent particles, moved to HSE06's gap, without excitons, local fields, phonons or spin–orbit coupling", "program": "dft", "known_error": "In our tests on three crystals of molecules or rare-gas atoms the refractive index was 6 to 9% too high, partly because their relaxed cells are denser than the measured ones."}, "notes": ["The onsets rest on HSE06's gap, which is too narrow in such crystals, and leave out excitons, which lower a real edge and so take back much of that error, or reverse it. In our two tests, that gap lay 0.3 and 0.4 eV above the measured edge of absorption.", "Coordinates of k are in the reciprocal axes of the conventional cell.", "The remaining notes are on the crystal's structure and ground state.", "In a crystal of molecules, the gap in r²SCAN+rVV10 was typically 35 to 45% narrower than by G₀W₀ in our tests."], "values": {"refractive_index_at_long_wavelengths": 1.95, "electronic_permittivity": 3.82, "refractive_index_at_589_nm": 2.09, "refractive_index_at_589_nm_by_polarisation": {"at 25° from a": 2.03, "at 30° from c": 2.12, "along b": 2.13}, "birefringence_at_long_wavelengths": 0.002, "birefringence_at_589_nm": 0.091, "abbe_number": 7.0, "onset_of_direct_absorption_at_1_per_μm_eV": 3.25, "onset_above_band_gap_eV": 0.37, "onset_of_direct_absorption_at_10_per_μm_eV": 3.25, "direct_absorption_at_589_nm_per_μm": 0, "efficiency_of_an_ideal_solar_cell_0.5_μm_thick_by_direct_absorption_percent": 2.2}, "structure": {"cell": {"a": 5.825, "b": 4.819, "c": 19.216, "beta": 94.89}, "sites": [["C", "2a", 0.0163, 0.0308, 0.423], ["C", "2a", 0.007, 0.4521, 0.8751], ["C", "2a", 0.0423, 0.2182, 0.6763], ["C", "2a", 0.1157, 0.3354, 0.6151], ["C", "2a", 0.1704, 0.8033, 0.3017], ["C", "2a", 0.136, 0.8641, 0.7692], ["C", "2a", 0.1925, 0.0254, 0.716], ["C", "2a", 0.2249, 0.1114, 0.3993], ["C", "2a", 0.2309, 0.4913, 0.8589], ["C", "2a", 0.3032, 1, 0.3389], ["C", "2a", 0.2815, 0.1338, 0.9401], ["C", "2a", 0.3096, 0.692, 0.8082], ["C", "2a", 0.3862, 0.3061, 0.8965], ["H", "2a", 0.0396, 0.3564, 0.2162], ["H", "2a", 0.0426, 0.6208, 0.53], ["H", "2a", 0.1481, 0.059, 0.1452], ["H", "2a", 0.2311, 0.7203, 0.2542], ["H", "2a", 0.2793, 0.2715, 0.5972], ["H", "2a", 0.369, 1.0141, 0.7016], ["H", "2a", 0.3571, -0.0287, 0.9733], ["H", "2a", 0.4632, 0.0709, 0.3204], ["H", "2a", 0.4329, 0.7976, 0.1114], ["O", "2a", 0.4827, 0.2095, 0.2002], ["S", "2a", -0.0101, 0.1933, 0.9349], ["Cl", "2a", 0.3898, 0.3614, 0.4455]], "relaxed_in": "r²SCAN+rVV10", "starting_structure": "a measured one from the Crystallography Open Database"}, "ground_state": {"method": "r²SCAN+rVV10", "program": "dft", "energy_above_hull_meV_per_atom": 230, "magnetic_order": "none"}, "notes_on_the_results": {"notes": ["Every transition is moved up by 0.67 eV, which makes the least direct gap 3.25 eV, as in HSE06. The band gap in HSE06 is 2.88 eV, and without phonons nothing is absorbed between the two.", "The transition across r²SCAN+rVV10's least direct gap, at a point near k = (0.5, 0.46, −0.5), is allowed: its Kane energy 2|p|²/m is 1.61 eV, as a mean over polarisations. Several states lie at each end, and the Kane energy is summed over those at one end.", "Some polarisation reaches 1 per μm at 3.25 eV, and at 3.71 eV all of them do, a spread of 0.46 eV. The first polarisation lies along b and the last at 22° from a, 90° apart.", "Up to 10 eV, the mean ε₂, smoothed by 0.1 eV, has 6 peaks, of which the lowest in energy and the most prominent are 8.2 at 3.4 eV, 2.0 at 4.4 eV, 3.5 at 5.7 eV and 2.1 at 9.6 eV.", "Sunlight (AM1.5G) offers 2.6 mA/cm² above the band gap of 2.88 eV, of which a film 500 nm thick on a mirror, with no reflection at its front, absorbs 1.0 by direct transitions. With only the radiative loss of a perfect absorber with that gap, a film's efficiency would be 2.2%. With so indirect a gap a real film also absorbs with a phonon's help, as silicon does, and could be far more efficient.", "The remaining notes are on the crystal's structure and ground state.", "Its volume ends 7% smaller than in the measured structure from which it began. The calculation leaves out thermal and zero-point expansion."]}, "run_times": {"this_property": ["HSE06 single point with band energies (50 atoms, 18 k-points, bands at 8 k-points): 45 s on 16 vCPUs (AMD EPYC).", "r²SCAN+rVV10 single point with independent-particle optics (50 atoms, 32 k-points, 16-point k-mesh for the optics, 207 bands, k·p interpolation between the k-points): 33 s on 16 vCPUs (AMD EPYC).", "r²SCAN+rVV10 single point with independent-particle optics (50 atoms, 32 k-points, 1 k-point for the optics, 72 empty bands): 33 s on 16 vCPUs (AMD EPYC).", "Together these used 30 vCPU-minutes."]}}